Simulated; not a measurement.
{"formula": "Mg", "space_group": "Im-3m", "property": "orbital make-up of the electronic states", "method": {"name": "r²SCAN, with Löwdin's projections of the states", "program": "our DFT code", "known_error": "In our tests on 61 crystals, our DFT code and VASP agreed within 0.05 eV on a centre and 1 point on a share nine times in ten, but another choice of orbitals often changes a share by 10 to 60% of itself, and typically moves a centre by 0.1 eV, or by 0.3 for an early metal's d and 0.7 for a metal's p."}, "notes": ["Densities of states are of both spins, and are converged to about 5%, except beside narrow peaks and in dips. Those at the Fermi level are averaged over about 0.1 eV, so beside a steep edge they take in its tail.", "The remaining notes are on the crystal's structure and ground state.", "A real form can lie above another if it is made at high pressure or temperature. DFT can also misrank two forms, as r²SCAN puts rutile above anatase, and hcp Co above bcc."], "values": {"states_at_the_fermi_level_per_eV_per_atom": 0.38, "mean_states_per_eV_per_atom_in_ranges_from_the_fermi_level": {"−1.5 to 0 eV": 0.35, "−0.3 to 0 eV": 0.38, "0 to 0.3 eV": 0.39, "0 to 1.5 eV": 0.44}}, "structure": {"cell": {"a": 3.558}, "sites": [["Mg", "2a", 0, 0, 0]], "relaxed_in": "r²SCAN", "starting_structure": "a calculated one from the Materials Project"}, "ground_state": {"method": "r²SCAN", "program": "our DFT code", "energy_above_hull_meV_per_atom": 29, "magnetic_order": "none"}, "notes_on_the_results": {"notes": ["This analysis names no shell of its elements.", "Within 1.5 eV of the Fermi level the density of states, per eV and atom and averaged over about 0.1 eV, is highest (0.50) at +0.60 eV. Within 1.5 eV of the Fermi level it is lowest (0.30) at −0.85 eV.", "The remaining notes are on the crystal's structure and ground state.", "The crystal lies 29 meV per atom above another structure of this formula, a measured one (COD 9012001) in space group P6_3/mmc."]}, "run_times": {"this_property": ["Our DFT code, r²SCAN single point with density of states (1 atom, 14×14×14 k-mesh, 26×26×26 k-mesh for the density of states): 2 s on 4 vCPUs (Intel Xeon)."]}}